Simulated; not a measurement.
{"formula": "RbLi(BH4)2", "space_group": "Cmc2_1", "property": "elastic stiffness", "method": {"name": "r²SCAN, from the stresses under small strains with the atoms relaxed, at 0 K", "program": "dft", "known_error": "In our tests of r²SCAN on semiconductors and insulators without moments, the bulk modulus was typically 6% from the measured one (167 crystals), and the shear modulus 4%, mostly too high (57)."}, "notes": ["The remaining notes are on the crystal's structure and ground state.", "The gap in r²SCAN is typically 20 to 30% too narrow, by our tests."], "caution": "Some of these results are doubtful; see the notes after them.", "values": {"bulk_modulus_GPa": null, "shear_modulus_GPa": null, "young_modulus_GPa": null, "poisson_ratio": null, "elastically_stable": null, "elastic_constants_GPa": null, "density_g_per_cm3": 1.62}, "structure": {"cell": {"a": 4.5, "b": 14.2, "c": 7.838}, "sites": [["Rb", "4a", 0, 0.1269, 0], ["Li", "4a", 0, 0.3961, 0.0558], ["B", "4a", 0, 0.1881, 0.5843], ["B", "4a", 0, 0.4845, 0.7778], ["H", "4a", 0, 0.102, 0.5759], ["H", "4a", 0, 0.2218, 0.4412], ["H", "4a", 0, 0.4306, 0.3028], ["H", "4a", 0, 0.4692, 0.6246], ["H", "8b", 0.2191, 0.2133, 0.6648], ["H", "8b", 0.2239, 0.4505, 0.839]], "relaxed_in": "r²SCAN", "starting_structure": "a calculated one from the Materials Cloud three-dimensional crystals database, as copied in the data set Massive Atomic Diversity"}, "ground_state": {"method": "r²SCAN", "program": "dft", "energy_above_hull_meV_per_atom": 9, "magnetic_order": "none"}, "notes_on_the_results": {"notes": ["A strain of about 1% moves atoms by up to 1.58 Å, and that cell ends about 6 meV per atom below the relaxed crystal. So the crystal is unstable, or only a small barrier keeps it from a lower structure, and there are no reliable elastic constants. Atoms of the site H5, counting that element's sites in the structure's order, move furthest, one of them roughly along c, under the strain ε₂ = −1%, ε₅ = +1.5% (x along a and y in the plane of a and b).", "A linear fit to the stresses all the same gives, in GPa, C₁₁ = 33.3, C₁₂ = 13.5, C₁₃ = 8.9, C₂₂ = 27.2, C₂₃ = 10.7, C₃₃ = 27.9, C₄₄ = 8.5, C₅₅ = 8.5, C₆₆ = 12.6 (atoms relaxed under strains of about 1%, x along a and y in the plane of a and b). Hill's mean of those gives a bulk modulus of 17.1 GPa and a shear modulus of 9.4 GPa. These numbers may be far off, and don't count as results.", "That fit includes the lower structure's stress, so its numbers aren't this crystal's.", "The remaining notes are on the crystal's structure and ground state.", "The crystal lies 9 meV per atom above another structure of this formula, one built by analogy with a form of KLiB₂H₈, in space group Pnma."]}, "run_times": {"this_property": ["r²SCAN relaxation in a fixed cell for the elastic constants, 6 runs (24 atoms, 80 k-points): from 16 s (5 steps) to 48 s (14 steps) on 16 vCPUs (AMD EPYC), summing to 3.3 min."]}}